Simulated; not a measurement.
{"title": "Co-reactant's ligand exchange, on hydroxylated monoclinic ZrO₂(-111), with 4.5 bridging OH per nm²: first Zr(NEtMe)₄ binds at O–H and loses NEtMe as HNEtMe; and in this step H₂O replaces the grafted group's NEtMe with OH, releasing HNEtMe", "sort": "co-reactant's ligand exchange", "process": "Steps of this sort occur in a co-reactant's half-cycle of atomic layer deposition. These molecules and this surface are one of many combinations that were calculated for comparison, and need not be a working process.", "equation": "O–Zr(NEtMe)₃* + H₂O → O–Zr(NEtMe)₂(OH)* + HNEtMe", "notation": "A star marks what is bound to the surface. The atoms before a grafted atom count the surface's hydrogens that its ligands have taken, and it may be bonded to more. NEtMe is ethylmethylamido.", "surface": "hydroxylated monoclinic ZrO₂(-111), with 4.5 bridging OH per nm², carrying the product of O–H* + Zr(NEtMe)₄ → O–Zr(NEtMe)₃* + HNEtMe. Its Zr atom is bonded to two O of the face's own", "molecules": ["Zr(NEtMe)₄, tetrakis(ethylmethylamido)zirconium (TEMAZ)", "H₂O, water", "HNEtMe, ethylmethylamine"], "series": [{"series": "on several surfaces: first Zr(NEtMe)₄ binds at X–H and loses NEtMe as HNEtMe; and in this step H₂O replaces the grafted group's NEtMe with OH, releasing HNEtMe", "what_changes": "the surface", "here": "hydroxylated monoclinic ZrO₂(-111), with 4.5 bridging OH per nm²"}, {"series": "on hydroxylated monoclinic ZrO₂(-111), with 4.5 bridging OH per nm²: first ZrL₄ binds at O–H and loses L as HL; and in this step H₂O replaces the grafted group's L with OH, releasing HL", "what_changes": "the ligand L", "here": "NEtMe"}, {"series": "on hydroxylated monoclinic ZrO₂(-111), with 4.5 bridging OH per nm²: H₂O replaces one NEtMe of grafted Zr(NEtMe)₄", "what_changes": "the number of ligands lost to the surface before", "here": 1}], "method": {"slab": "The slab was cut from the bulk crystal, with 3 trilayers, of which the lowest is held. Water was split on it, at places that were sought with the learned potential PET-MAD and ranked in r²SCAN+rVV10. Its back has the same ending, which is held too. The cell has r²SCAN+rVV10's own lattice constants. Every OH bridges two Zr, whereas half of those on the like face of HfO₂ are terminal, so the two differ in their sites as well as their cation. For this record DFT relaxed all but the 45 held atoms of the slab's 162 (Zr₃₇C₉H₃₅N₃O₇₈), in a periodic cell of 11.97 by 12.18 Å at 114° (1.33 nm²) that is 30 Å high.", "dft": "Plane-wave PAW DFT in our DFT code, with a cutoff of 540 eV (around which the plane waves fade out), the Γ point alone, Gaussian smearing of 0.01 eV and a dipole correction. Each gas is one molecule in a box, at the same cutoff. Structures were converged on r²SCAN+rVV10's own forces, to 0.03 eV/Å unless a doubt says otherwise, by our optimiser, in which a learned potential only chooses the next point. Each energy is then a single point with a search for lower electronic states, magnetic ones included. The values in HSE06-D3(BJ), rev-vdW-DF2, RPBE and ωB97M-V are such single points on r²SCAN+rVV10's structures, and not those methods' own minima or saddles. RPBE has no dispersion term, so can put a state that dispersion binds, as it does a large adsorbed molecule, far too high.", "search": "Paths were searched with the potential PET-MAD (PET-MAD-S 1.6, learned from r²SCAN without spin), with D3(BJ) added. From 6 choices of reacting atoms it relaxed 250 poses with the bonds half made, tried to climb from 36 of them to saddles, and drove the bonds from 20 other starts, and found 35 paths, repeats included. The choices were of these sorts: at the grafted Zr, with the molecule's hydrogen going straight to the NEtMe; at the grafted Zr, with the molecule's proton passed on by an OH bonded to two Zr. A second learned potential made 153 further searches for saddles and relaxed 200 poses of the adsorbed gas. 8 of the lowest paths were then tried in DFT. The record gives one that runs downhill from the gas if there is one, and otherwise the lowest, preferring those without side reactions. Each saddle has a negative curvature in DFT, and was followed down on both sides. A lower path, or another reaction altogether, may exist. Any barrier between the gas and the path's start wasn't searched for in DFT.", "zero_point_terms": "They are harmonic, from the vibrations of 20 atoms at and around the reacting bonds, with all the others held. Each is for r²SCAN+rVV10's own states, and needn't suit a method whose value is between others.", "warnings": "The optimiser's points go through the program's interface for dynamics, which can warn of a trajectory's energy whenever the search jumps to an unrelated structure. A real change of electronic state at a given structure shows against its single point, and is then listed as a doubt."}, "known_errors": ["This sort of step missed our check against measurements. Against 4 measured apparent activation energies, of silanes with silica's OH and of water with Al–CH₃, with zero-point terms added, r²SCAN+rVV10 was off by 0.27 eV on average (31% of their mean size), and too low in 2. On the same structures the error was 0.26 eV (30%) in HSE06-D3(BJ), 0.28 eV (33%) in rev-vdW-DF2, 0.48 eV (56%) in RPBE. Of 5 differences over 0.3 eV between those cases, r²SCAN+rVV10 had the right sign in 3, and was off by 0.45 eV (55%) on average. One reference was measured in supercritical CO₂, and one is our slope through two measured rates. No barrier of a metal precursor, or on a nitride, was checked. As a rough test of energies, one molecule's ligand exchanges in r²SCAN+rVV10 released this share of a whole cycle's measured heat, which includes the film's condensation: 72% for Al₂O₃.", "In 97 random steps of this kind, searched with one potential, a second search with twice the tries found a path more than 0.1 eV lower, or one with no barrier, in 16, where barriers averaged 0.9 eV. Three slower ones hadn't ended, and neither search can find a mechanism that wasn't among its routes.", "On our structures, mostly of non-metals, VASP's single points repeated 133 of r²SCAN+rVV10's barriers to 0.008 eV on average (1% of their mean size), and 159 reaction energies to 0.012 eV (1%). A finer k-mesh moved such values by under 0.01 eV on average (under 1%), and by 0.17 eV at most.", "Energies are electronic ones, extrapolated to no smearing, with no zero-point, thermal or entropy terms and no spin–orbit coupling. They hold for this slab and coverage, and the slab's size wasn't varied for this case."], "doubts": ["Some of these results are doubtful; see the notes after them."], "reacting_bonds": {"site_and_mechanism": "at the grafted Zr, with the molecule's hydrogen going straight to the NEtMe", "bonds_to_form": ["H164–N129", "Zr126–O163"], "bonds_to_break": ["O163–H164"], "bonds_free_to_break_or_stay": ["Zr126–N129"]}, "outcome": "One saddle was found on the path.", "values": [{"quantity": "barrier", "definition": "The energy of the saddle less that of the adsorbed complex. The path itself starts 0.33 eV above the latter, and no barrier between those two was calculated.", "eV": {"r²SCAN+rVV10": 0.99, "HSE06-D3(BJ)": 1.05, "rev-vdW-DF2": 0.93, "RPBE": 0.66, "ωB97M-V": 1.12}, "agreement": "The slab's 4 methods with dispersion span 0.19 eV, or 19% of r²SCAN+rVV10's value.", "zero_point_term_to_add_eV": {"r²SCAN+rVV10": -0.1}}, {"quantity": "saddle's energy from the gas", "definition": "The energy of the saddle less that of the reactants apart. It's negative where the saddle lies below the gas's level.", "eV": {"r²SCAN+rVV10": -0.22, "HSE06-D3(BJ)": -0.07, "rev-vdW-DF2": -0.12, "RPBE": 0.23, "ωB97M-V": -0.1}, "agreement": "The slab's 4 methods with dispersion agree on the sign, and span 0.15 eV, or 68% of r²SCAN+rVV10's value. RPBE, without dispersion, has the opposite sign to r²SCAN+rVV10.", "zero_point_term_to_add_eV": {"r²SCAN+rVV10": 0.03}}, {"quantity": "reverse barrier", "definition": "The energy of the saddle less that of the path's end.", "eV": {"r²SCAN+rVV10": 0.69, "HSE06-D3(BJ)": 0.68, "rev-vdW-DF2": 0.67, "RPBE": 0.69, "ωB97M-V": 0.79}, "agreement": "The slab's 4 methods with dispersion span 0.12 eV, or 17% of r²SCAN+rVV10's value.", "zero_point_term_to_add_eV": {"r²SCAN+rVV10": -0.15}}, {"quantity": "adsorption energy", "definition": "The energy of the adsorbed complex less that of the reactants apart. It's negative where the gas binds, before it reacts. Only places near the reacting sites were searched.", "eV": {"r²SCAN+rVV10": -1.21, "HSE06-D3(BJ)": -1.12, "rev-vdW-DF2": -1.05, "RPBE": -0.43, "ωB97M-V": -1.22}, "agreement": "The slab's 4 methods with dispersion agree on the sign, and span 0.17 eV, or 14% of r²SCAN+rVV10's value. RPBE, without dispersion, has the same sign as r²SCAN+rVV10.", "zero_point_term_to_add_eV": {"r²SCAN+rVV10": 0.13}}, {"quantity": "reaction energy", "definition": "The energy of the products apart less that of the reactants apart. It's negative where the step releases energy. The surface after was relaxed from this path's end, and may not be in its lowest form.", "eV": {"r²SCAN+rVV10": -0.71, "HSE06-D3(BJ)": -0.62, "rev-vdW-DF2": -0.7, "RPBE": -1.24, "ωB97M-V": -0.68}, "agreement": "The slab's 4 methods with dispersion agree on the sign, and span 0.09 eV, or 13% of r²SCAN+rVV10's value. RPBE, without dispersion, has the same sign as r²SCAN+rVV10.", "zero_point_term_to_add_eV": {"r²SCAN+rVV10": 0.06}}, {"quantity": "reaction energy to the lowest product found", "definition": "The same equation's energy, to the lowest product of a separate search over sites and conformers, which a learned potential proposed and DFT relaxed. No path to that product was calculated. This case's series take this value. Its route or site, before it relaxed: at the grafted Zr, with the molecule's hydrogen going straight to the NEtMe. In it Zr102 is bonded to O81, O96, O114, O111, O108, O163 and O88; Zr126 is bonded to O118, N129, O163, O108 and N153; O163 is bonded to H165, Zr126 and Zr102.", "eV": {"r²SCAN+rVV10": -0.86, "HSE06-D3(BJ)": -0.75, "rev-vdW-DF2": -0.88, "RPBE": -1.89, "ωB97M-V": -0.81}, "agreement": "The slab's 4 methods with dispersion agree on the sign, and span 0.13 eV, or 15% of r²SCAN+rVV10's value. RPBE, without dispersion, has the same sign as r²SCAN+rVV10."}, {"quantity": "reaction energy before anything leaves", "definition": "The energy of the path's end less that of the reactants apart.", "eV": {"r²SCAN+rVV10": -0.91, "HSE06-D3(BJ)": -0.74, "rev-vdW-DF2": -0.79, "RPBE": -0.46, "ωB97M-V": -0.89}, "agreement": "The slab's 4 methods with dispersion agree on the sign, and span 0.17 eV, or 19% of r²SCAN+rVV10's value. RPBE, without dispersion, has the same sign as r²SCAN+rVV10.", "zero_point_term_to_add_eV": {"r²SCAN+rVV10": 0.18}}, {"quantity": "desorption energy of what leaves", "definition": "The energy of the products apart less that of the path's end. It includes the surface's relaxation afterwards, and no barrier to it was searched for.", "eV": {"r²SCAN+rVV10": 0.2, "HSE06-D3(BJ)": 0.12, "rev-vdW-DF2": 0.09, "RPBE": -0.78, "ωB97M-V": 0.2}, "agreement": "The slab's 4 methods with dispersion agree on the sign, and span 0.11 eV, or 55% of r²SCAN+rVV10's value. RPBE, without dispersion, has the opposite sign to r²SCAN+rVV10.", "zero_point_term_to_add_eV": {"r²SCAN+rVV10": -0.12}}], "rate_constants": {"about": "log₁₀ of rates in s⁻¹ over one saddle at one site, by harmonic transition-state theory. Each takes its method's energies, and r²SCAN+rVV10's quantum vibrations of the atoms that the zero-point terms cover, with those under 50 cm⁻¹ raised to that. The spread is that of the methods with dispersion. It isn't the whole error, since tunnelling, other paths, anharmonic motion and the other atoms' entropy are left out. None is given where a barrier is too low for the theory, or from a molecule that the method binds by under 3kT. They haven't been checked against measurements, and aren't rates of growth or etching.", "tables": [{"of": "From the gas over the saddle. It's for a free site and an ideal gas at 1 Torr, and holds while adsorbed molecules mostly desorb again. None is given where they would mostly fill the site.", "rates": [{"celsius": 200, "log10_per_second": {"r²SCAN+rVV10": null, "HSE06-D3(BJ)": 2.3, "rev-vdW-DF2": 2.9, "RPBE": -0.8, "ωB97M-V": null}}, {"celsius": 300, "log10_per_second": {"r²SCAN+rVV10": 3.5, "HSE06-D3(BJ)": 2.2, "rev-vdW-DF2": 2.6, "RPBE": -0.4, "ωB97M-V": 2.5}, "spread_in_decades": 1.3}, {"celsius": 400, "log10_per_second": {"r²SCAN+rVV10": 3.3, "HSE06-D3(BJ)": 2.1, "rev-vdW-DF2": 2.5, "RPBE": -0.1, "ωB97M-V": 2.4}, "spread_in_decades": 1.2}]}, {"of": "From the adsorbed complex over the saddle. The molecule can desorb instead, so this doesn't rank gases by how readily they react.", "rates": [{"celsius": 100, "log10_per_second": {"r²SCAN+rVV10": 0.6, "HSE06-D3(BJ)": -0.2, "rev-vdW-DF2": 1.4, "RPBE": 5.1, "ωB97M-V": -1.1}, "spread_in_decades": 2.5}, {"celsius": 200, "log10_per_second": {"r²SCAN+rVV10": 3.2, "HSE06-D3(BJ)": 2.6, "rev-vdW-DF2": 3.9, "RPBE": 6.7, "ωB97M-V": 1.8}, "spread_in_decades": 2.1}, {"celsius": 300, "log10_per_second": {"r²SCAN+rVV10": 4.8, "HSE06-D3(BJ)": 4.3, "rev-vdW-DF2": 5.4, "RPBE": 7.8, "ωB97M-V": 3.8}, "spread_in_decades": 1.6}, {"celsius": 400, "log10_per_second": {"r²SCAN+rVV10": 6.0, "HSE06-D3(BJ)": 5.6, "rev-vdW-DF2": 6.5, "RPBE": 8.5, "ωB97M-V": 5.1}, "spread_in_decades": 1.4}]}]}, "states": {"about": "All of these are r²SCAN+rVV10's, unless a key names another method. An atom's number is its place in the cell, and a bonded neighbour is any atom within about 1.3 times the sum of the covalent radii, which at a saddle can be a mere contact. Energies count from the surface before the step, with any arriving gas far away. An imaginary wavenumber is from DFT's curvature along a direction that the optimiser's model gave, so its size is a lower limit. Stiff vibrations are the harmonic ones above 1300 cm⁻¹, of the atoms around the reacting bonds alone. A slab's gap and edges are those of the whole thin slab at its k-points, surface states and underside included, so they aren't the material's own. Where a molecule has no bound empty level, its LUMO is a state of its box. The dipole is the whole cell's, and is positive where its positive end is on top.", "in_order": [{"state": "the surface before the step", "is": "a minimum", "lengths_Å": {"Zr126–N129": 2.09}, "bonded_neighbours_Å": {"Zr126": "O118 1.91, O108 2.24, N129 2.09, N141 2.18, N153 2.23", "N129": "C130 1.45, C128 1.45, Zr126 2.09"}, "bader_charges_e": {"Zr126": 2.46, "N129": -1.24}, "gap_eV": {"r²SCAN+rVV10": 3.07, "HSE06-D3(BJ)": 4.06}, "band_edges_from_the_vacuum_eV": {"r²SCAN+rVV10": {"highest_filled": -4.89, "lowest_empty": -1.81}, "HSE06-D3(BJ)": {"highest_filled": -5.48, "lowest_empty": -1.42}}, "dipole_e_Å": 0.23}, {"state": "the arriving gas", "is": "a molecule of H₂O", "lengths_Å": {"O163–H164": 0.96}, "stiff_vibrations_per_cm": [1642, 3811, 3913], "bonded_neighbours_Å": {"O163": "H164 0.96, H165 0.96", "H164": "O163 0.96"}, "bader_charges_e": {"O163": -1.13, "H164": 0.57}, "homo_lumo_gap_eV": {"r²SCAN+rVV10": 7.22, "HSE06-D3(BJ)": 7.97}}, {"state": "the adsorbed complex", "is": "a minimum off the path, the lowest that was found with the gas whole, which may lie at another site", "energy_eV": -1.21, "lengths_Å": {"O163–H164": 0.99, "O163–Zr100": 2.35, "H165–Zr100": 2.7}, "bonded_neighbours_Å": {"Zr100": "O79 2.03, O107 2.06, O113 2.09, O94 2.15, O109 2.16, O89 2.28, O163 2.35", "O163": "H165 0.97, H164 0.99, Zr100 2.35", "H164": "O163 0.99", "H165": "O163 0.97"}, "bader_charges_e": {"Zr100": 2.68, "O163": -1.24, "H164": 0.63, "H165": 0.61, "sum over the atoms from the gas": 0.01}, "gap_eV": {"r²SCAN+rVV10": 3.17, "HSE06-D3(BJ)": 4.14}, "dipole_e_Å": 0.29, "other_bonds_since_the_reactants": "Zr100–O163 formed"}, {"state": "the path's start", "is": "a minimum", "energy_eV": -0.89, "lengths_Å": {"H164–N129": 4.28, "Zr126–O163": 4.4, "O163–H164": 0.96, "Zr126–N129": 2.1}, "other_bonds_since_the_reactants": "Zr104–O163 formed"}, {"state": "the saddle", "is": "a saddle", "energy_eV": -0.22, "lengths_Å": {"H164–N129": 1.45, "Zr126–O163": 2.42, "O163–H164": 1.12, "Zr126–N129": 2.27}, "angles_deg": {"O163–H164–N129": 152, "Zr126–N129–H164": 72, "H164–O163–Zr126": 70, "N129–Zr126–O163": 64}, "imaginary_wavenumber_per_cm": 492, "bonded_neighbours_Å": {"Zr126": "O118 1.91, O108 2.15, O163 2.42, N141 2.22, N153 2.24, N129 2.27, H164 2.28", "N129": "C130 1.46, C128 1.47, Zr126 2.27", "O163": "H165 0.97, H164 1.12, Zr126 2.42", "H164": "O163 1.12, Zr126 2.28"}, "bader_charges_e": {"Zr126": 2.51, "N129": -1.24, "O163": -1.23, "H164": 0.56}, "gap_eV": {"r²SCAN+rVV10": 3.44, "HSE06-D3(BJ)": 4.47}, "dipole_e_Å": 0.33}, {"state": "the path's end", "is": "a minimum", "energy_eV": -0.91, "lengths_Å": {"H164–N129": 1.02, "Zr126–O163": 2.13, "O163–H164": 2.09, "Zr126–N129": 2.49}, "bonded_neighbours_Å": {"Zr126": "O118 1.94, O108 2.09, O163 2.13, N141 2.25, N153 2.27, N129 2.49", "N129": "H164 1.02, C130 1.47, C128 1.49, Zr126 2.49", "O163": "H165 0.96, Zr126 2.13", "H164": "N129 1.02"}, "bader_charges_e": {"Zr126": 2.52, "N129": -1.12, "O163": -1.24, "H164": 0.4}, "gap_eV": {"r²SCAN+rVV10": 3.66, "HSE06-D3(BJ)": 4.69}, "dipole_e_Å": 0.79}, {"state": "the surface after the step", "is": "a minimum", "lengths_Å": {"Zr126–O163": 1.96}, "stiff_vibrations_per_cm": [3943], "bonded_neighbours_Å": {"Zr126": "O118 1.92, O163 1.96, O108 2.17, N141 2.18, N153 2.21, C142 2.85", "O163": "H165 0.95, Zr126 1.96"}, "bader_charges_e": {"Zr126": 2.52, "O163": -1.27}, "gap_eV": {"r²SCAN+rVV10": 3.75, "HSE06-D3(BJ)": 4.78}, "band_edges_from_the_vacuum_eV": {"r²SCAN+rVV10": {"highest_filled": -5.5, "lowest_empty": -1.75}, "HSE06-D3(BJ)": {"highest_filled": -6.14, "lowest_empty": -1.36}}, "dipole_e_Å": 0.28}, {"state": "the leaving gas", "is": "a molecule of C₃H₉N", "lengths_Å": {"H164–N129": 1.01}, "bonded_neighbours_Å": {"N129": "H164 1.01, C130 1.45, C128 1.45", "H164": "N129 1.01"}, "bader_charges_e": {"N129": -1.03, "H164": 0.33}, "homo_lumo_gap_eV": {"r²SCAN+rVV10": 5.15, "HSE06-D3(BJ)": 5.6}}]}, "structures": {"about": "Positions in Å of the reacting groups and the atoms that hold them, with the vacuum along +z. The slab is periodic in its plane, so two bonded atoms may be printed a cell apart. The minima and saddles are r²SCAN+rVV10's.", "the path's start": "Zr104 -2.02 -3.86 14.86; O108 3.46 -2.06 15.12; O118 1.14 -2.20 16.42; Zr126 2.88 -2.19 17.24; C127 0.23 -3.18 20.10; C128 0.95 -1.91 19.64; N129 2.34 -2.13 19.27; C130 3.20 -2.20 20.43; H131 -0.82 -2.97 20.34; H132 0.70 -3.61 20.99; H133 0.27 -3.94 19.32; H134 0.41 -1.50 18.78; H135 0.89 -1.15 20.44; H136 3.16 -1.27 21.02; H137 4.24 -2.37 20.15; H138 2.93 -3.02 21.12; N141 3.90 -4.10 17.07; C142 5.26 -3.79 17.54; N153 3.81 -0.17 17.19; O163 -1.45 -2.92 17.03; H164 -1.37 -3.58 17.72; H165 -0.53 -2.57 16.89", "the saddle": "Zr104 -2.02 -3.86 14.76; O108 3.52 -2.08 15.17; O118 1.28 -1.47 16.38; Zr126 2.87 -2.11 17.22; C127 0.47 -1.78 20.97; C128 1.39 -1.13 19.93; N129 2.48 -2.00 19.46; C130 3.44 -2.26 20.53; H131 -0.34 -1.10 21.23; H132 1.01 -2.02 21.89; H133 0.04 -2.70 20.58; H134 0.80 -0.82 19.07; H135 1.81 -0.21 20.36; H136 3.75 -1.33 21.02; H137 4.33 -2.74 20.14; H138 3.04 -2.92 21.31; N141 3.88 -4.08 17.06; C142 5.25 -3.75 17.47; N153 3.95 -0.15 17.25; O163 1.13 -3.56 18.07; H164 1.67 -3.07 18.92; H165 0.38 -2.98 17.90", "the path's end": "Zr104 -2.01 -3.85 14.78; O108 3.54 -2.10 15.17; O118 1.43 -1.10 16.28; Zr126 2.86 -2.08 17.15; C127 0.41 -1.77 20.88; C128 1.42 -1.15 19.93; N129 2.56 -2.04 19.62; C130 3.53 -2.12 20.72; H131 -0.42 -1.08 21.05; H132 0.85 -2.01 21.84; H133 0.00 -2.69 20.45; H134 0.93 -0.88 18.99; H135 1.83 -0.22 20.34; H136 3.90 -1.12 20.95; H137 4.37 -2.74 20.43; H138 3.08 -2.54 21.63; N141 3.90 -4.07 17.06; C142 5.26 -3.73 17.50; N153 3.99 -0.13 17.33; O163 1.23 -3.35 17.64; H164 2.15 -2.96 19.48; H165 0.44 -2.79 17.54"}, "notes_on_the_results": {"doubts": ["In the adsorbed complex, from which the barrier counts, the gas is bonded to Zr100 and not to the reacting site. It binds there by 1.21 eV in r²SCAN+rVV10, so much of that value may be its release, and not the reaction's own barrier."]}, "run_times": ["search for the lowest product with the learned potential PET-MAD and D3(BJ), 2 runs (165 to 175 atoms): 983 to 1,161 s each on 16 vCPUs (AMD EPYC).", "first guesses at the step's saddles with the learned potential PET-MAD and D3(BJ), 2 runs (165 to 175 atoms): 649 to 803 s each on 16 vCPUs (AMD EPYC, Intel Xeon).", "relaxations with a learned potential, and not DFT, 3 runs (152 to 165 atoms): 56 to 61 s each on one shared H100.", "checks of the proposed structures with the learned potential PET-MAD and D3(BJ), 3 runs (165 to 175 atoms): 76 to 389 s each on 8 vCPUs (AMD EPYC, Intel Xeon).", "r²SCAN+rVV10 relaxation in our DFT code, with the learned potential PET-MAD choosing the steps, 15 runs (126 to 165 atoms): 37 to 251 s each on 16 vCPUs (AMD EPYC).", "r²SCAN+rVV10 single point in our DFT code, with a search for lower electronic states, 18 runs (126 to 165 atoms): 74 to 174 s each on 16 vCPUs (AMD EPYC).", "r²SCAN+rVV10 relaxation of a molecule in our DFT code, with the learned potential PET-MAD choosing the steps (49 atoms): 73 s on 16 vCPUs (AMD EPYC).", "r²SCAN+rVV10 single point of a molecule in our DFT code, with a search for lower electronic states (49 atoms): 75 s on 16 vCPUs (AMD EPYC).", "search for the step's paths with the learned potential PET-MAD and D3(BJ) (165 atoms): 12,972 s on 16 vCPUs (AMD EPYC).", "searches for saddles and their ends with a learned potential, and not DFT, 3 runs (165 atoms): 34 to 957 s each on one shared H100.", "turning groups about their bonds, with no energies: 5 s on 4 vCPUs (AMD EPYC).", "r²SCAN+rVV10 relaxation of a molecule in our DFT code, with the learned potential PET-MAD choosing the steps, 3 runs (3 to 13 atoms): 12 to 35 s each on 8 vCPUs (AMD EPYC, Intel Xeon).", "r²SCAN+rVV10 single point of a molecule in our DFT code, with a search for lower electronic states, 3 runs (3 to 13 atoms): 15 to 45 s each on 8 vCPUs (AMD EPYC).", "r²SCAN+rVV10 search for saddles and their ends in our DFT code, with the learned potential PET-MAD choosing the steps (165 atoms): 1,649 s on 16 vCPUs (AMD EPYC).", "rev-vdW-DF2 single point in our DFT code, with a search for lower electronic states, 2 runs (152 to 162 atoms): 80 to 85 s each on 16 vCPUs (AMD EPYC).", "RPBE single point in our DFT code, with a search for lower electronic states, 2 runs (152 to 162 atoms): 52 to 77 s each on 16 vCPUs (AMD EPYC).", "HSE06-D3(BJ) single point in our DFT code, with a search for lower electronic states, 2 runs (152 to 162 atoms): 19 to 25 s each on one H200.", "ωB97M-V single point in our DFT code, with a search for lower electronic states (152 atoms): 45 s on one H100.", "rev-vdW-DF2 single point of a molecule in our DFT code, with a search for lower electronic states, 2 runs (3 to 13 atoms): 11 to 27 s each on 8 vCPUs (AMD EPYC, Intel Xeon).", "RPBE single point of a molecule in our DFT code, with a search for lower electronic states, 2 runs (3 to 13 atoms): 6 to 14 s each on 8 vCPUs (AMD EPYC, Intel Xeon).", "HSE06-D3(BJ) single point of a molecule in our DFT code, with a search for lower electronic states, 2 runs (3 to 13 atoms): 12 to 31 s each on 8 vCPUs (AMD EPYC, Intel Xeon).", "ωB97M-V single point of a molecule in our DFT code, with a search for lower electronic states, 2 runs (3 to 13 atoms): 34 to 95 s each on 8 vCPUs (AMD EPYC, Intel Xeon).", "ωB97M-V single point in our DFT code, with a search for lower electronic states (162 atoms): 40 s on one H200.", "rev-vdW-DF2 single points on 4 structures in our DFT code, with a search for lower electronic states (165 atoms): 341 s on 16 vCPUs (AMD EPYC).", "RPBE single points on 4 structures in our DFT code, with a search for lower electronic states (165 atoms): 244 s on 16 vCPUs (AMD EPYC).", "HSE06-D3(BJ) single points on 4 structures in our DFT code, with a search for lower electronic states (165 atoms): 75 s on one H200.", "ωB97M-V single points on 4 structures in our DFT code, with a search for lower electronic states (165 atoms): 155 s on one H200.", "r²SCAN+rVV10 force constants by finite differences in our DFT code, 5 runs (152 to 165 atoms): 704 to 2,513 s each on 16 vCPUs (AMD EPYC).", "r²SCAN+rVV10 force constants by finite differences in our DFT code, 2 runs (3 to 13 atoms): 35 to 380 s each on 8 vCPUs (AMD EPYC)."]}